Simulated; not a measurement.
{"formula": "Li2HgGeO4", "space_group": "I-42m", "property": "effective masses", "method": {"name": "r²SCAN without spin–orbit coupling or phonons, as the bare bands' conductivity masses, averaged over each edge's carriers at 300 K", "program": "The DFT code and BoltzTraP2 26.3.1", "known_error": "In our tests against HSE06 with spin–orbit coupling, r²SCAN's mean masses were 8% off for the electrons of 12 semiconductors and 13% off for the holes of nine, which were mostly too light."}, "notes": ["A carrier's mass is the harmonic mean over directions.", "The distance to the next band is the least at one k-point, among the states within 0.1 eV of the edge.", "Spin–orbit coupling on its heavy atoms can change the masses markedly.", "Coordinates of k are in the reciprocal axes of the conventional cell.", "The remaining notes are on the crystal's structure and ground state.", "The gap in r²SCAN is typically 20 to 30% too narrow, by our tests."], "values": {"electron_mass_mₑ": 0.32, "electron_masses_by_direction_mₑ": {"in the ab plane": 0.31, "along c": 0.36}, "electron_density_of_states_mass_mₑ": 0.32, "effective_density_of_conduction_states_at_300_K_per_cm3": 4.4e+18, "conduction_bottom_at": "Γ", "distance_to_the_next_conduction_band_eV": 4.86, "hole_mass_mₑ": 1.9, "hole_masses_by_direction_mₑ": {"in the ab plane": 1.5, "along c": 4.6}, "hole_density_of_states_mass_mₑ": 5.3, "effective_density_of_valence_states_at_300_K_per_cm3": 3.1e+20, "valence_top_at": "near k = (0.63, 0, 0)", "distance_to_the_next_valence_band_eV": 0.82}, "structure": {"cell": {"a": 4.802, "c": 8.149}, "sites": [["Li", "4d", 0, 0.5, 0.25], ["Hg", "2a", 0, 0, 0], ["Ge", "2b", 0, 0, 0.5], ["O", "8i", 0.2069, 0.2069, 0.3692]], "relaxed_in": "r²SCAN", "starting_structure": "a calculated one, made by putting other elements into a structure from the Materials Project or the Crystallography Open Database and relaxing it with the learned potential PET-OMat"}, "ground_state": {"method": "r²SCAN", "program": "dft", "energy_above_hull_meV_per_atom": 20, "magnetic_order": "none"}, "run_times": {"this_property": ["r²SCAN single point with band energies, 5 runs (8 atoms, 5×5×5 k-mesh): from 9 s (bands at 1 k-point) to 23 s (bands at 248 k-points) on 4 vCPUs (Intel Xeon), summing to 78 s.", "r²SCAN single point with band energies, 2 runs (8 atoms, 5×5×5 k-mesh, bands at 320 k-points): 7 to 10 s each on 16 vCPUs (Intel Xeon).", "BoltzTraP2, band interpolation and Boltzmann transport (8 atoms, 2 bands, 593 irreducible k-points): 25 s on 4 vCPUs (AMD EPYC).", "Together these used 11 vCPU-minutes."]}}